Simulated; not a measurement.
{"formula": "C13H11CoNO6", "space_group": "P-1", "property": "effective masses", "method": {"name": "r²SCAN+rVV10 without spin–orbit coupling or phonons, as the bare bands' conductivity masses, averaged over each edge's carriers at 300 K", "program": "The DFT code and BoltzTraP2 26.3.1"}, "notes": ["A carrier's mass is the harmonic mean over directions.", "The distance to the next band is the least at one k-point, among the states within 0.1 eV of the edge.", "A density-of-states mass is that of one band with both spins which would hold as many carriers.", "The moments are held in their order, which a real crystal may have lost at 300 K. Another order, even of nearly the same energy, can halve or double a heavy mass.", "Values are capped at 50 mₑ. A heavier mass is only rough, and the interpolation's noise can make it far too light.", "Coordinates of k are in the reciprocal axes of the conventional cell.", "The remaining notes are on the crystal's structure and ground state.", "Without a U, the gap in r²SCAN+rVV10 of a compound with moments on an open d shell can be several times too narrow.", "r²SCAN+rVV10 can choose the wrong magnetic order, or give one to a crystal that really has none."], "caution": "Some of these results are doubtful; see the notes after them.", "structure": {"cell": {"a": 7.066, "b": 10.108, "c": 9.887, "alpha": 112.49, "beta": 97.76, "gamma": 107.88}, "sites": [["N", "2i", 0.1391, 0.2308, 0.3157], ["H", "2i", 0.0448, 0.4117, 0.4031], ["H", "2i", 0.1415, 0.9961, 0.5914], ["H", "2i", 0.0911, 0.8752, 0.4226], ["H", "2i", 0.1078, 0.4144, 0.8258], ["H", "2i", 0.2552, 0.0598, 0.2468], ["H", "2i", 0.2828, 0.5305, 0.6637], ["H", "2i", 0.2899, 0.8936, 0.6755], ["H", "2i", 0.3972, 0.3426, 0.1848], ["H", "2i", 0.4684, 0.992, 0.832], ["H", "2i", 0.4504, 0.8027, 0.2632], ["H", "2i", 0.5088, 0.1646, 0.4975], ["Co", "2i", 0.0979, 0.8817, 0.882], ["C", "2i", 0.1523, 0.1892, 0.8957], ["C", "2i", 0.1502, 0.3614, 0.4306], ["C", "2i", 0.2005, 0.4598, 0.9422], ["C", "2i", 0.2202, 0.7193, 0.978], ["C", "2i", 0.241, 0.3605, -0.0037], ["C", "2i", 0.2681, 0.1644, 0.3422], ["C", "2i", 0.2857, 0.4275, 0.5746], ["C", "2i", 0.2741, 0.6188, 0.0392], ["C", "2i", 0.3641, 0.4214, 0.1452], ["C", "2i", 0.3919, 0.6787, 0.1894], ["C", "2i", 0.4083, 0.2232, 0.483], ["C", "2i", 0.4177, 0.3567, 0.6041], ["C", "2i", 0.4427, 0.5804, 0.2424], ["O", "2i", 0.107, 0.1387, 0.7547], ["O", "2i", 0.1096, 0.6602, 0.8429], ["O", "2i", 0.1274, 0.1037, 0.9667], ["O", "2i", 0.1893, 0.9229, 0.5228], ["O", "2i", 0.2777, 0.8656, 0.0627], ["O", "2i", 0.3367, 0.9011, 0.7772]], "relaxed_in": "r²SCAN+rVV10", "starting_structure": "a measured one from the Crystallography Open Database"}, "values": {"electron_mass_mₑ": 24, "electron_masses_by_direction_mₑ": {"at 4° from [111]": 10, "at 2° from [11−1]": 42, "at 22° from a": "over 50"}, "electron_mass_within_layers_mₑ": 18, "electron_density_of_states_mass_mₑ": 11, "effective_density_of_conduction_states_at_300_K_per_cm3": 9e+20, "conduction_bottom_at": "zone-boundary point k = (0, 0.5, −0.5)", "distance_to_the_next_conduction_band_of_its_spin_eV": 0.01, "distance_to_the_conduction_bottom_of_the_other_spin_eV": 0.27, "hole_mass_mₑ": "over 50", "hole_masses_by_direction_mₑ": {"at 10° from b": "over 50", "at 16° from the normal to the ab plane": "over 50", "at 26° from [10−1]": "over 50"}, "hole_mass_within_layers_mₑ": "over 50", "hole_density_of_states_mass_mₑ": 11, "effective_density_of_valence_states_at_300_K_per_cm3": 9.6e+20, "valence_top_at": "zone-boundary point k = (0, 0.5, 0)", "distance_to_the_next_valence_band_of_its_spin_eV": 0.08, "distance_to_the_valence_top_of_the_other_spin_eV": 0.52}, "ground_state": {"method": "r²SCAN+rVV10", "program": "dft", "energy_above_hull_meV_per_atom": 163, "magnetic_order": "ferromagnetic", "kind_of_order_is_decided_in_this_method": false}, "notes_on_the_results": {"notes": ["Electrons, whose edge lies at the zone-boundary point k = (0, 0.5, −0.5): 10.5 mₑ at 4° from [111], 42.4 at 2° from [11−1] and 180 at 22° from a, with a harmonic mean of 24.2. Within the layers the mass runs from 10.5 mₑ at 4° from [111] to 65 at 19° from b, with a harmonic mean of 18.1, or 17.4 with the heavier counted as 50. Their density-of-states mass, that of one band with both spins which would hold as many carriers as all their valleys do, is 10.8 mₑ. At the edge's own wavevector, the next band of its spin lies 0.15 eV higher. Among the states within 0.1 eV of the edge, that vertical distance falls to about 0.01 eV. The other spin's edge lies about 0.27 eV higher.", "Holes, whose edge lies at the zone-boundary point k = (0, 0.5, 0): 76 mₑ at 10° from b, 260 at 16° from the normal to the ab plane and 370 at 26° from [10−1], with a harmonic mean of 150. Within the layers the mass runs from 78 mₑ at 4° from b to 260 at 19° from [111], with a harmonic mean of 120. Their density-of-states mass, that of one band with both spins which would hold as many carriers as all their valleys do, is 11.4 mₑ. At the edge's own wavevector, the next band of its spin lies 0.13 eV lower. Among the states within 0.1 eV of the edge, that vertical distance falls to about 0.08 eV. The other spin's edge lies about 0.52 eV lower.", "HSE06 puts the conduction bottom at zone-boundary point k = (0.5, 0, −0.5), so the electrons' masses may differ from these.", "HSE06 puts the valence top at zone-boundary point k = (0.5, 0, −0.5), so the holes' masses may differ from these.", "The gap of these bands, 1.63 eV, is well under HSE06's, 3.58, but HSE06 can overstate the gaps of such compounds, so either may be the nearer.", "The remaining notes are on the crystal's structure and ground state.", "Its volume ends 6% smaller than in the measured structure from which it began. The calculation leaves out thermal and zero-point expansion.", "The magnetic order is undecided, since the lowest states are too close to rank with confidence."], "on_the_method": {"known_error": "We have no test on magnets or on bands as narrow as its electrons' and holes', whose masses depend strongly on the functional, and whose real carriers often hop as small polarons."}}, "run_times": {"this_property": ["r²SCAN+rVV10 single point with band energies, 6 runs (64 atoms, 96 k-points, spin-polarised): from 89 s (bands at 34 k-points) to 3.9 min (bands at 320 k-points) on 16 vCPUs (AMD EPYC), summing to 15 min.", "BoltzTraP2, band interpolation and Boltzmann transport (64 atoms, 9 bands, 279 irreducible k-points): 4 s on 4 vCPUs (AMD EPYC).", "Together these used 4.1 vCPU-hours."]}}